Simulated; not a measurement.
{"formula": "C10H10CuN6O6", "space_group": "P-1", "property": "band gap and magnetic moments under pressure", "method": {"name": "r²SCAN+rVV10, from cells of slightly less and more volume with the shape and atoms relaxed, at 0 K", "program": "dft", "known_error": "In our tests of r²SCAN on nine mostly stiff crystals without moments, the gap's dE/d ln V was on average 1.0 eV from the measured one and its dE/dP 7 meV per GPa, though a soft crystal's error per GPa can be many times that, and those tests say nothing of a magnet's slopes."}, "notes": ["Its molecules, chains or layers are only weakly bound to one another, so the modulus, and any slope per GPa, is rough.", "The remaining notes are on the crystal's structure and ground state.", "Without a U, the gap in r²SCAN+rVV10 of a compound with moments on an open d shell can be several times too narrow.", "r²SCAN+rVV10 can choose the wrong magnetic order, or give one to a crystal that really has none."], "caution": "Some of these results are doubtful; see the notes after them.", "structure": {"cell": {"a": 5.801, "b": 7.088, "c": 9.143, "alpha": 82.81, "beta": 82.81, "gamma": 68.45}, "sites": [["Cu", "1a", 0, 0, 0], ["C", "2i", 0.0056, 0.4301, 0.5678], ["C", "2i", 0.1259, 0.3032, 0.8078], ["C", "2i", 0.1132, 0.824, 0.3067], ["C", "2i", 0.1365, 0.4336, 0.6839], ["C", "2i", 0.2413, 0.9715, 0.304], ["O", "2i", 0.1574, 0.7496, 0.8936], ["O", "2i", 0.4584, 0.8267, 0.9566], ["O", "2i", 0.4597, 0.4386, 0.1657], ["N", "2i", -0.0038, 0.8256, 0.1873], ["N", "2i", 0.1169, 0.6982, 0.4273], ["N", "2i", 0.3942, 0.7094, 0.8944], ["H", "2i", 0.1039, 0.1215, 0.3256], ["H", "2i", 0.2171, 0.2998, 0.9053], ["H", "2i", 0.2391, 0.5341, 0.6796], ["H", "2i", 0.3396, 0.9876, 0.1963], ["H", "2i", 0.37, 0.9222, 0.3901]], "relaxed_in": "r²SCAN+rVV10", "starting_structure": "a measured one from the Crystallography Open Database"}, "values": {"gap_slope_with_pressure_meV_per_GPa": 20.7, "gap_slope_with_log_volume_eV": -0.27, "least_direct_gap_slope_with_log_volume_eV": 1.3, "log_moment_slope_with_log_volume": null, "hydrostatic_bulk_modulus_GPa": 12.9}, "ground_state": {"method": "r²SCAN+rVV10", "program": "dft", "energy_above_hull_meV_per_atom": 442, "band_gap_eV": 1.71, "magnetic_order": "ferromagnetic", "kind_of_order_is_decided_in_this_method": false}, "notes_on_the_results": {"notes": ["With 2% less and more volume (steps of 0.02 in ln V), and the shape and atoms relaxed, in the same magnetic order, the pressure changes by +0.27 and −0.24 GPa, which is a bulk modulus of 12.9 GPa. Each 1% of volume changes a by 0.73%, b by 0.39% and c by 0.06%, and the angles too.", "The r²SCAN+rVV10 gap changes by +5 meV when squeezed and by −6 meV when stretched, so dE/d ln V is −0.27 eV and dE/dP is 20.7 meV per GPa.", "The least direct gap changes by −28 meV when squeezed and by +24 meV when stretched, so its dE/d ln V is 1.30 eV and its dE/dP is −101.1 meV per GPa.", "The moments are too weak for a slope, at 0.036 μB per atom. From the squeezed cell to the stretched one, the integral of the spin density's size is 0.036, 0.036 and 0.036 μB per atom.", "A slope of under 1 eV in the volume is within the method's error, so even its sign is unsure.", "The remaining notes are on the crystal's structure and ground state.", "Its volume ends 11% smaller than in the measured structure from which it began. The calculation leaves out thermal and zero-point expansion.", "The magnetic order is undecided, since the lowest states are too close to rank with confidence."]}, "run_times": {"this_property": ["r²SCAN+rVV10 relaxation in a fixed cell, 11 runs (33 atoms, 120 k-points, spin-polarised): from 40 s (1 step) to 2.3 min (10 steps) on 16 vCPUs (AMD EPYC), summing to 17 min.", "r²SCAN+rVV10 single point with band energies, 3 runs (33 atoms, 120 k-points, bands at 81 k-points, spin-polarised): 33 to 38 s each on 16 vCPUs (AMD EPYC), summing to 1.8 min.", "Together these used 4.9 vCPU-hours."]}}